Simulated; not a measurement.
{"formula": "In2AsP", "space_group": "I-42d", "property": "refractive index and optical absorption", "method": {"name": "r²SCAN+rVV10 by independent particles, moved to HSE06's gap, without excitons, local fields, phonons or spin–orbit coupling", "program": "dft", "known_error": "In our tests on 54 crystals with direct gaps over 1.2 eV, it missed the refractive index measured below the gap by 3% on average, while Abbe numbers were about a quarter too high, and absorption near the edge was often only half the measured."}, "caution": "Some of these results are doubtful; see the notes after them.", "structure": {"cell": {"a": 5.984, "c": 11.958}, "sites": [["In", "8d", 0.2606, 0.25, 0.125], ["As", "4a", 0, 0, 0], ["P", "4b", 0, 0, 0.5]], "relaxed_in": "r²SCAN+rVV10", "starting_structure": "a calculated one from the Alexandria database"}, "values": {"refractive_index_at_long_wavelengths": 3.21, "electronic_permittivity": 10.3, "refractive_index_at_589_nm": 3.6, "birefringence_at_long_wavelengths": 0.001, "birefringence_at_589_nm": 0.0, "abbe_number": null, "onset_of_direct_absorption_at_1_per_μm_eV": 0.97, "onset_above_band_gap_eV": 0.06, "onset_of_direct_absorption_at_10_per_μm_eV": 2.35, "direct_absorption_at_589_nm_per_μm": 7.4, "efficiency_of_an_ideal_solar_cell_0.5_μm_thick_by_direct_absorption_percent": 27.7}, "ground_state": {"method": "r²SCAN+rVV10", "program": "dft", "energy_above_hull_meV_per_atom": 2, "magnetic_order": "none"}, "notes_on_the_results": {"notes": ["Every transition is moved up by 0.32 eV, which makes the least direct gap 0.91 eV, as in HSE06. That is also its band gap.", "The transition across r²SCAN+rVV10's least direct gap, at Γ, is allowed: its Kane energy 2|p|²/m is 14 eV, as a mean over polarisations. That is summed over the 3 transitions within about 0.03 eV of the lowest.", "The polarisations' onsets lie close together: their spread, from where one reaches 1 per μm to where all do, is 0.02 eV.", "Up to 8 eV, the mean ε₂, smoothed, has peaks of 12 at 3.0 eV, 26 at 4.7 eV and 11 at 6.2 eV.", "Light of 589 nm lies above the direct gap, so the index there is the real part of a complex one, which we haven't tested and which can change fast with the wavelength. The index rises by 0.4493 from 656 to 486 nm, for an Abbe number of 5.8, which doesn't count, since the crystal absorbs at or near those wavelengths.", "Sunlight (AM1.5G) offers 52.1 mA/cm² above the band gap of 0.91 eV, of which a film 500 nm thick on a mirror, with no reflection at its front, absorbs 48.5. With only the radiative loss of a perfect absorber with that gap, a film's efficiency would be 27.7%.", "Spin–orbit coupling, which is left out, narrows the band gap by 0.06 eV, and may move the onsets by as much.", "The onsets share the error of HSE06's gap. In our tests on 27 semiconductors to which it gave under 1 eV, HSE06 missed the measured gap by 0.2 eV on average.", "The remaining notes are on the crystal's structure and ground state.", "At its size, the gap in r²SCAN+rVV10 is typically 20 to 40% too narrow, by our tests, and can be under half the real one."]}, "run_times": {"this_property": ["HSE06 single point (8 atoms, 75 k-points): 19 s on 16 vCPUs (AMD EPYC).", "r²SCAN+rVV10 single point with independent-particle optics, 2 runs (8 atoms, 147 k-points): 16 s (1 k-point for the optics, 13 empty bands) and 2.0 min (39 empty bands) on 4 vCPUs (AMD EPYC).", "Together these used 14 vCPU-minutes."]}}